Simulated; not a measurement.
{"formula": "Ca2PdAl3", "space_group": "P6_3/mmc", "property": "surface energy and work function", "of": {"face": "(0 0 0 1)", "terminations": ["Pd, with Ca at 0.52 Å beneath it as cut", "Ca, with 3 Al at 1.70 Å beneath it as cut"]}, "method": {"name": "r²SCAN on a slab", "program": "dft", "known_error": "In our r²SCAN tests, work functions were 0.2 eV too low on average and up to 0.7 (37 faces of 16 crystals), and five elements' mean surface energies within 21% of measurement; compounds' are untested."}, "notes": ["The surface stress is rough: in our test on one face of a metal, it went from 0.8 to 1.9 N/m with the mesh and the thickness.", "The cut breaks 22.1 Ca–Al (3.20 Å), 11.1 Ca–Ca (3.40 Å), 11.1 Ca–Pd (3.27 Å) and 11.1 Pd–Al (2.73 Å) bonds per nm², for the two new faces together.", "The slab's two sides differ, so its energy and stress are their means, and any pair of numbers is in the order of the terminations.", "The slab is bare and stoichiometric. A learned potential (PET-OMat) chose its cut and starting positions, from which r²SCAN relaxed it, with its middle held. A reconstruction may have been missed, and no other thickness was tried."], "structure": {"cell": {"a": 5.593, "c": 8.895}, "sites": [["Ca", "4f", "1/3", "2/3", 0.0589], ["Pd", "2a", 0, 0, 0], ["Al", "6h", 0.8365, 0.673, 0.25]], "relaxed_in": "r²SCAN", "starting_structure": "a calculated one from the Alexandria database", "slab": {"atoms": 24, "thickness_A": 17.8, "surface_cell": {"a": 5.59, "b": 5.59, "gamma": 120.0}}}, "values": {"mean_surface_energy_J_per_m2": 1.22, "work_function_eV": [2.64, 1.56], "mean_tensile_surface_stress_averaged_over_directions_N_per_m": 0.8, "outer_atoms_move_out_from_slab_middle_A": [{"Pd": -0.42}, {"Ca": -0.01}]}, "ground_state": {"method": "r²SCAN", "program": "dft", "energy_above_hull_meV_per_atom": 0, "magnetic_order": "none"}, "notes_on_the_results": {"notes": ["Another cut of this face gives 1.18 J/m²."]}, "run_times": {"this_property": ["The learned potential PET-OMat, first guess at the structure, which DFT may not use (12 atoms): 11 s on 4 vCPUs (AMD EPYC).", "The learned potential PET-OMat, screening and relaxations of candidate slabs, 3 runs (at most 112 atoms): from 54 s (1 face) to 4.0 min (12 faces) on 16 vCPUs (AMD EPYC), summing to 6.1 min.", "r²SCAN relaxation in a fixed cell, 5 runs (cell with vacuum): from 11 s (24 atoms, 49 k-points, 4 steps) to 2.0 min (48 atoms, 28 k-points, 4 steps) on 16 vCPUs, summing to 6.1 min.", "r²SCAN single point, 9 runs: from 21 s (24 atoms, 100 k-points, cell with vacuum) to 2.2 min (48 atoms, 60 k-points, cell with vacuum) on 16 vCPUs, summing to 8.7 min.", "r²SCAN single point (12 atoms, 800 k-points): 36 s on 4 vCPUs (Intel Xeon).", "Together these used 5.6 vCPU-hours.", "These runs were for 5 cuts of its faces together."]}}